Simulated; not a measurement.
{"material": "amorphous Ge₀.₆Zr₀.₄O₂ on monolayer WS₂", "family": "amorphous insulators on monolayer channels", "design": {"channel": "WS2", "host": "Ge", "guest": "Zr", "share": 0.4, "nitrogen": 0}, "what": "one periodic stack of amorphous Ge₀.₆Zr₀.₄O₂ and monolayer WS₂, with two interfaces", "formula": "W12Zr16Ge24H8O84S24", "method": "A stack is periodic, with one perfect trigonal prismatic sheet of 12 formula units between the two faces of a film of the insulator. The film was melted and quenched alone by the learned potential PET-MAD, with every mass set to 25 u, and four hydrogens on each face, which extra anions balance (two H₂O in an oxide). Restraints kept it within 21 Å, the anions apart, and each hydrogen on an anion near its face. That potential, with D3's dispersion, laid the sheet on the film and set the stack's height. Then r²SCAN+rVV10 relaxed its atoms for up to about eight steps at Γ, and r²SCAN at one other k-point lined up the sheet and the film's middle by the potentials at their atoms. The insulator's edges are medians over 6 cells of the glass alone, which PET-MAD quenched and r²SCAN relaxed. They are from PBE0 with 1/ε∞ of exact exchange, in one snapshot of PET-MAD's zero-point and 300 K vibrations. The sheet is cut from the 2H crystal, as r²SCAN+rVV10 relaxes that. Its edges are the free sheet's in HSE06, each moved as spin–orbit coupling moves r²SCAN's. The code is our DFT code, but for the crystal, the spin–orbit shifts and the glass's ε∞, which are VASP's.", "check_against_measurements": {"summary": "This method failed its check, against 20 barriers for holes by photoemission on MoS₂ and WS₂ of one or more layers. A change of insulator was 1.31 eV off (root mean square), where 0.5 was allowed and predicting no change gives 1.28. The values were 1.0 eV off, and the worst, one each of TiO₂ and ZnO, 2.5 eV. Three changes of channel on silica were 0.95 eV off, against 0.57. Six conduction edges by internal photoemission were from 0.4 eV too low to 1.4 eV too high. These figures are from before hydrogen was tethered to the anions in the melt. The channel's gap, which the barrier for electrons subtracts, is unchecked, as are the density, the permittivity and the bonds.", "properties": {}}, "caveats": ["The barriers rest on the dipoles of the film's faces, which the potential and the assumed amount of hydrogen set, and the standard errors leave that out. The potential feels no long-range field, and nothing keeps a film unpolarised. So a stack's barriers are for the film's middle, between faces whose own can differ by 2 eV. An insulator that is grown on a sheet may meet it quite differently, and its screening of the sheet's gap isn't included.", "A stack has a gap if r²SCAN gives it over 0.3 eV at its one k-point. The others are averaged in, and the mean is unsound if they are the majority.", "By our own rule, a cell is partly crystallised if its cations' strongest Bragg peak is over half a perfect crystal's. Glassy ones have 0.15 to 0.4 of it, and some lie between.", "The hybrid's gaps of these glasses can miss those of real films by about 2 eV either way. Silica's is 9.9 eV against a measured 8.9 (Afanas'ev and Stesmans, 2000).", "The quick quench leaves defects in some films, such as molecules of water, or silicon with under four anions."], "this_stack": {"electron_barrier_ev": 0.345, "hole_barrier_ev": 3.9, "r2scan_gap_at_one_k_point_ev": 1.95}, "mean_of_all_stacks": {"electron_barrier_ev": 1.035, "hole_barrier_ev": 3.21, "percent_with_a_gap": 93.75}, "partly_crystallised": false, "strongest_bragg_peak_of_the_cations": 0.24, "closest_pair_across_without_hydrogen": {"atoms": "S–O", "angstrom": 2.98}, "hydrogens_on_no_anion": 0, "oxygens_with_two_or_more_hydrogens": 1, "quench_ps": 14.7, "structure_from_learned_potential": {"lattice_angstrom": [[10.97, 0.0, 0.0], [-5.485, 9.5, 0.0], [0.0, 0.0, 27.536]], "sites_fractional": [["W", 0.1752, 0.6793, 0.0445], ["S", 0.8425, 0.3464, 0.9879], ["S", 0.8415, 0.347, 0.1013], ["W", 0.3415, 0.0128, 0.0443], ["S", 0.0085, 0.6793, 0.9878], ["S", 0.0085, 0.6799, 0.101], ["W", 0.1748, 0.1792, 0.045], ["S", 0.8424, 0.8468, 0.9879], ["S", 0.843, 0.8465, 0.1014], ["W", 0.3423, 0.5134, 0.0451], ["S", 0.0088, 0.1796, 0.9885], ["S", 0.0088, 0.1804, 0.1018], ["W", 0.5092, 0.8471, 0.045], ["S", 0.1757, 0.5123, 0.9882], ["S", 0.1752, 0.5134, 0.1014], ["W", 0.5095, 0.3471, 0.0447], ["S", 0.1753, 0.0137, 0.9878], ["S", 0.1756, 0.0126, 0.1013], ["W", 0.6761, 0.6807, 0.0447], ["S", 0.3422, 0.346, 0.9887], ["S", 0.3432, 0.3471, 0.1016], ["W", 0.8426, 0.0133, 0.0449], ["S", 0.5097, 0.6813, 0.9889], ["S", 0.5093, 0.6802, 0.1016], ["W", 0.6759, 0.1798, 0.0445], ["S", 0.3425, 0.846, 0.9879], ["S", 0.3415, 0.8465, 0.1011], ["W", 0.8416, 0.513, 0.0445], ["S", 0.5091, 0.1802, 0.9878], ["S", 0.5085, 0.1793, 0.1007], ["W", 0.0091, 0.8468, 0.0444], ["S", 0.6751, 0.5135, 0.9877], ["S", 0.6761, 0.5148, 0.1008], ["W", 0.0086, 0.3459, 0.0449], ["S", 0.6758, 0.013, 0.9881], ["S", 0.6756, 0.014, 0.1015], ["Ge", 0.9147, 0.071, 0.8426], ["O", 0.0451, 0.0878, 0.4909], ["O", 0.9885, 0.1151, 0.7816], ["O", 0.4032, 0.6656, 0.8006], ["O", 0.3879, 0.5465, 0.898], ["Ge", 0.6882, 0.4067, 0.2516], ["O", 0.9137, 0.9232, 0.8677], ["O", 0.3369, 0.7736, 0.4399], ["O", 0.1479, 0.9326, 0.594], ["O", 0.0419, 0.3947, 0.7414], ["Zr", 0.8512, 0.3002, 0.595], ["Ge", 0.0215, 0.0946, 0.4271], ["O", 0.7476, 0.0521, 0.841], ["Ge", 0.8843, 0.0804, 0.5051], ["O", 0.0273, 0.877, 0.6775], ["Ge", 0.405, 0.7312, 0.7435], ["O", 0.0857, 0.1191, 0.6922], ["O", 0.7304, 0.9177, 0.5065], ["Ge", 0.7467, 0.6728, 0.3109], ["Zr", 0.5155, 0.8522, 0.4784], ["O", 0.8443, 0.6315, 0.8411], ["O", 0.5108, 0.6802, 0.7086], ["Zr", 0.9952, 0.7459, 0.5633], ["O", 0.8864, 0.2046, 0.5415], ["O", 0.6043, 0.7758, 0.4234], ["Ge", 0.3047, 0.8203, 0.383], ["O", 0.6225, 0.2891, 0.395], ["O", 0.8872, 0.5014, 0.3398], ["O", 0.3834, 0.7638, 0.341], ["O", 0.6834, 0.3233, 0.6068], ["O", 0.1262, 0.2589, 0.4], ["Zr", 0.5511, 0.0323, 0.6779], ["O", 0.4615, 0.1333, 0.7136], ["O", 0.1098, 0.8379, 0.8787], ["O", 0.1196, 0.7599, 0.3759], ["O", 0.3601, 0.1161, 0.4601], ["O", 0.1458, 0.6842, 0.6154], ["O", 0.0681, 0.3974, 0.2925], ["Ge", 0.187, 0.434, 0.4194], ["Zr", 0.7387, 0.7305, 0.4712], ["O", 0.7786, 0.9331, 0.6875], ["O", 0.6404, 0.7771, 0.6042], ["Zr", 0.9342, 0.9426, 0.7351], ["O", 0.4318, 0.8544, 0.6418], ["O", 0.3554, 0.5123, 0.3956], ["Zr", 0.3185, 0.873, 0.59], ["Ge", 0.3273, 0.1098, 0.3985], ["Zr", 0.6813, 0.4592, 0.8152], ["O", 0.4646, 0.3461, 0.6497], ["O", 0.6731, 0.2546, 0.4925], ["Ge", 0.9026, 0.3634, 0.3095], ["Zr", 0.848, 0.3667, 0.734], ["Zr", 0.5019, 0.6826, 0.3641], ["O", 0.5156, 0.391, 0.8531], ["O", 0.5472, 0.6666, 0.5079], ["O", 0.6397, 0.7456, 0.3073], ["O", 0.7576, 0.5888, 0.2589], ["O", 0.1582, 0.7493, 0.5269], ["Ge", 0.4987, 0.6676, 0.5683], ["O", 0.8087, 0.3479, 0.2556], ["Ge", 0.7854, 0.443, 0.4909], ["Zr", 0.633, 0.0887, 0.7961], ["O", 0.3895, 0.4944, 0.5873], ["Ge", 0.6512, 0.7084, 0.7453], ["O", 0.908, 0.3543, 0.6626], ["Ge", 0.9691, 0.8126, 0.8408], ["Ge", 0.993, 0.8351, 0.3858], ["O", 0.0254, 0.8713, 0.7822], ["O", 0.7923, 0.7019, 0.716], ["O", 0.3737, 0.7221, 0.551], ["O", 0.5912, 0.571, 0.787], ["Ge", 0.9781, 0.5683, 0.3949], ["O", 0.6607, 0.4071, 0.7352], ["O", 0.8804, 0.4278, 0.4405], ["O", 0.8795, 0.1391, 0.443], ["Ge", 0.9103, 0.6897, 0.6763], ["O", 0.7564, 0.3152, 0.8036], ["O", 0.2163, 0.3564, 0.8118], ["Zr", 0.1496, 0.5617, 0.5376], ["Ge", 0.4871, 0.146, 0.503], ["O", 0.2487, 0.67, 0.7137], ["O", 0.8212, 0.2203, 0.3489], ["O", 0.4343, 0.0765, 0.6222], ["O", 0.3771, 0.2693, 0.3708], ["O", 0.0817, 0.4311, 0.5937], ["Ge", 0.765, 0.9461, 0.6263], ["Ge", 0.0875, 0.0324, 0.6334], ["O", 0.6129, 0.3653, 0.1942], ["O", 0.7161, 0.0799, 0.6216], ["O", 0.7527, 0.8612, 0.7773], ["O", 0.631, 0.5497, 0.3589], ["O", 0.69, 0.5261, 0.4849], ["O", 0.9212, 0.7961, 0.327], ["O", 0.4603, 0.9859, 0.5274], ["O", 0.8916, 0.9058, 0.4159], ["Ge", 0.5046, 0.2502, 0.6033], ["Zr", 0.4072, 0.4971, 0.8309], ["Zr", 0.1519, 0.2911, 0.7449], ["O", 0.9307, 0.994, 0.5998], ["Ge", 0.3079, 0.3654, 0.6316], ["Ge", 0.5568, 0.363, 0.3555], ["O", 0.3707, 0.9984, 0.3679], ["O", 0.2177, 0.1985, 0.6065], ["O", 0.5875, 0.0222, 0.4381], ["O", 0.1362, 0.02, 0.3967], ["Zr", 0.7405, 0.2034, 0.4144], ["O", 0.5031, 0.9187, 0.7444], ["O", 0.8569, 0.6463, 0.6171], ["O", 0.2297, 0.4162, 0.6756], ["O", 0.7214, 0.1597, 0.726], ["O", 0.9629, 0.5817, 0.7045], ["O", 0.9039, 0.675, 0.4205], ["O", 0.1123, 0.5239, 0.3897], ["O", 0.1856, 0.6738, 0.2624], ["O", 0.5556, 0.3198, 0.2947], ["O", 0.021, 0.2156, 0.879], ["O", 0.3591, 0.3245, 0.742], ["O", 0.1717, 0.4612, 0.4816], ["Zr", 0.1147, 0.5322, 0.6667], ["O", 0.4512, 0.2484, 0.5441], ["O", 0.9128, 0.4968, 0.5388], ["Ge", 0.486, 0.3004, 0.7157], ["O", 0.8945, 0.7912, 0.5159], ["O", 0.4763, 0.0715, 0.8328], ["H", 0.1225, 0.7077, 0.2706], ["H", 0.5921, 0.2725, 0.1842], ["H", 0.2619, 0.7174, 0.2858], ["H", 0.1158, 0.4921, 0.278], ["H", 0.3929, 0.4852, 0.922], ["H", 0.1003, 0.2821, 0.8586], ["H", 0.3832, 0.0577, 0.8359], ["H", 0.136, 0.7676, 0.8727]]}, "structure_after_r2scan": {"lattice_angstrom": [[10.97, 0.0, 0.0], [-5.485, 9.5, 0.0], [0.0, 0.0, 27.536]], "sites_fractional": [["W", 0.1737, 0.6987, 0.0483], ["S", 0.8413, 0.3657, 0.9909], ["S", 0.8396, 0.3653, 0.105], ["W", 0.3397, 0.0313, 0.0474], ["S", 0.0072, 0.6986, 0.991], ["S", 0.0066, 0.6988, 0.105], ["W", 0.1736, 0.1986, 0.0483], ["S", 0.8411, 0.8662, 0.9908], ["S", 0.8408, 0.8655, 0.105], ["W", 0.3405, 0.5325, 0.0483], ["S", 0.0076, 0.1995, 0.9915], ["S", 0.0072, 0.1984, 0.1054], ["W", 0.5073, 0.8659, 0.048], ["S", 0.1722, 0.5316, 0.9917], ["S", 0.174, 0.5324, 0.1055], ["W", 0.508, 0.3663, 0.0478], ["S", 0.1731, 0.0323, 0.9907], ["S", 0.1739, 0.0316, 0.1049], ["W", 0.6745, 0.6996, 0.0478], ["S", 0.3403, 0.3647, 0.9915], ["S", 0.3414, 0.3657, 0.1051], ["W", 0.8409, 0.0323, 0.0481], ["S", 0.5079, 0.6999, 0.9913], ["S", 0.5078, 0.6995, 0.105], ["W", 0.6743, 0.1987, 0.0476], ["S", 0.34, 0.8645, 0.9907], ["S", 0.3406, 0.8659, 0.1049], ["W", 0.8403, 0.5322, 0.0479], ["S", 0.5073, 0.1989, 0.9906], ["S", 0.5062, 0.1974, 0.1038], ["W", 0.0072, 0.8656, 0.0478], ["S", 0.6743, 0.5328, 0.9905], ["S", 0.6742, 0.5337, 0.1044], ["W", 0.007, 0.3653, 0.0486], ["S", 0.6745, 0.0321, 0.9908], ["S", 0.674, 0.0325, 0.1049], ["Ge", 0.8869, 0.0573, 0.8381], ["O", 0.0503, 0.0822, 0.4915], ["O", 0.9669, 0.1038, 0.7781], ["O", 0.3964, 0.6638, 0.8009], ["O", 0.3318, 0.5427, 0.8984], ["Ge", 0.7003, 0.406, 0.2516], ["O", 0.8843, 0.9084, 0.8621], ["O", 0.3453, 0.7684, 0.4396], ["O", 0.1512, 0.9277, 0.5967], ["O", 0.0499, 0.397, 0.739], ["Zr", 0.8586, 0.3011, 0.5937], ["Ge", 0.028, 0.0888, 0.4276], ["O", 0.719, 0.0398, 0.8337], ["Ge", 0.8912, 0.0793, 0.5053], ["O", 0.0113, 0.8698, 0.6773], ["Ge", 0.4027, 0.7276, 0.7433], ["O", 0.0609, 0.1083, 0.6895], ["O", 0.7362, 0.9173, 0.5079], ["Ge", 0.7554, 0.6701, 0.3119], ["Zr", 0.5222, 0.847, 0.4794], ["O", 0.817, 0.6161, 0.8324], ["O", 0.496, 0.6644, 0.7078], ["Zr", 0.004, 0.7427, 0.564], ["O", 0.9026, 0.214, 0.5383], ["O", 0.6122, 0.773, 0.4241], ["Ge", 0.3111, 0.8149, 0.3829], ["O", 0.6248, 0.2838, 0.398], ["O", 0.8944, 0.4948, 0.3409], ["O", 0.3888, 0.7576, 0.3408], ["O", 0.6907, 0.3255, 0.5988], ["O", 0.1363, 0.2545, 0.402], ["Zr", 0.5702, 0.0214, 0.6762], ["O", 0.4792, 0.121, 0.7135], ["O", 0.0786, 0.822, 0.8738], ["O", 0.1261, 0.7539, 0.3773], ["O", 0.3639, 0.1078, 0.4593], ["O", 0.1536, 0.6814, 0.6148], ["O", 0.0715, 0.3777, 0.2968], ["Ge", 0.1967, 0.4303, 0.4204], ["Zr", 0.7455, 0.7237, 0.4715], ["O", 0.748, 0.938, 0.6845], ["O", 0.6475, 0.7688, 0.6026], ["Zr", 0.9055, 0.9298, 0.7315], ["O", 0.4433, 0.8468, 0.6401], ["O", 0.365, 0.5082, 0.3965], ["Zr", 0.3269, 0.8697, 0.5905], ["Ge", 0.3347, 0.1056, 0.3974], ["Zr", 0.6493, 0.4311, 0.8186], ["O", 0.4763, 0.3405, 0.6487], ["O", 0.6779, 0.2486, 0.493], ["Ge", 0.9088, 0.3571, 0.3099], ["Zr", 0.8562, 0.3746, 0.7364], ["Zr", 0.5097, 0.6804, 0.3648], ["O", 0.5086, 0.4157, 0.8643], ["O", 0.5541, 0.6612, 0.5079], ["O", 0.6489, 0.7437, 0.3091], ["O", 0.7656, 0.5872, 0.2599], ["O", 0.1679, 0.7484, 0.5274], ["Ge", 0.5026, 0.658, 0.5682], ["O", 0.8259, 0.3532, 0.2547], ["Ge", 0.7904, 0.4367, 0.4914], ["Zr", 0.6233, 0.1024, 0.7901], ["O", 0.3957, 0.4864, 0.5886], ["Ge", 0.6299, 0.6744, 0.7443], ["O", 0.9061, 0.3593, 0.6617], ["Ge", 0.9403, 0.7975, 0.8353], ["Ge", 0.0012, 0.8299, 0.3869], ["O", 0.9981, 0.858, 0.7767], ["O", 0.768, 0.6911, 0.7061], ["O", 0.3809, 0.7158, 0.5507], ["O", 0.5541, 0.5294, 0.7824], ["Ge", 0.9853, 0.5624, 0.3958], ["O", 0.6571, 0.3969, 0.735], ["O", 0.8856, 0.4216, 0.441], ["O", 0.8843, 0.1313, 0.4421], ["Ge", 0.9039, 0.6817, 0.6762], ["O", 0.7697, 0.3206, 0.8035], ["O", 0.2192, 0.3426, 0.8092], ["Zr", 0.1566, 0.5583, 0.538], ["Ge", 0.4915, 0.1385, 0.502], ["O", 0.2489, 0.6748, 0.7126], ["O", 0.8182, 0.2123, 0.3484], ["O", 0.4494, 0.0726, 0.6223], ["O", 0.3846, 0.2636, 0.3687], ["O", 0.0887, 0.4292, 0.5946], ["Ge", 0.7645, 0.9423, 0.6222], ["Ge", 0.0857, 0.0269, 0.6341], ["O", 0.6183, 0.3676, 0.1958], ["O", 0.7228, 0.0809, 0.6148], ["O", 0.7281, 0.8312, 0.7747], ["O", 0.6404, 0.5459, 0.36], ["O", 0.6943, 0.5188, 0.4847], ["O", 0.9288, 0.7926, 0.3283], ["O", 0.4641, 0.9786, 0.5271], ["O", 0.8992, 0.8994, 0.4171], ["Ge", 0.5114, 0.2437, 0.6017], ["Zr", 0.3912, 0.4993, 0.8377], ["Zr", 0.1459, 0.2778, 0.7436], ["O", 0.9315, 0.9886, 0.5984], ["Ge", 0.317, 0.36, 0.6345], ["Ge", 0.5668, 0.3596, 0.3563], ["O", 0.3773, 0.9927, 0.3675], ["O", 0.2238, 0.1922, 0.61], ["O", 0.5923, 0.0189, 0.4396], ["O", 0.1432, 0.015, 0.3968], ["Zr", 0.7457, 0.1979, 0.4147], ["O", 0.5049, 0.9156, 0.7447], ["O", 0.8652, 0.6354, 0.6163], ["O", 0.2329, 0.4121, 0.6758], ["O", 0.7334, 0.1637, 0.7271], ["O", 0.9642, 0.5842, 0.7068], ["O", 0.9113, 0.6695, 0.4215], ["O", 0.1194, 0.5177, 0.3909], ["O", 0.2258, 0.635, 0.2557], ["O", 0.5744, 0.3148, 0.2966], ["O", 0.9872, 0.2029, 0.8747], ["O", 0.3353, 0.2788, 0.7312], ["O", 0.1818, 0.4593, 0.4824], ["Zr", 0.118, 0.5274, 0.6671], ["O", 0.4468, 0.2332, 0.5435], ["O", 0.922, 0.4949, 0.5377], ["Ge", 0.486, 0.2812, 0.7148], ["O", 0.898, 0.7843, 0.5171], ["O", 0.5041, 0.1897, 0.8167], ["H", 0.1815, 0.6817, 0.2403], ["H", 0.5912, 0.2745, 0.184], ["H", 0.2865, 0.6979, 0.281], ["H", 0.1276, 0.4658, 0.2784], ["H", 0.3414, 0.5107, 0.93], ["H", 0.0737, 0.2677, 0.8578], ["H", 0.4135, 0.1487, 0.8323], ["H", 0.0897, 0.7402, 0.8747]]}, "definitions": "The barrier for holes is the channel's valence edge less the insulator's, and that for electrons is the insulator's conduction edge less the channel's. By our own rule, the glass's valence edge passes over one filled level for every 20 anions, which in oxides usually puts it 0.2 to 0.7 eV under the highest, and with nitrogen can put it further. Its conduction edge passes over up to as many empty levels that are spread over fewer than ten atoms.", "run_times": ["r²SCAN and HSE06 on the channel in our DFT code, 2 runs (3 to 12 atoms): 22 to 28 s each on 16 vCPUs (AMD EPYC, Intel Xeon).", "melt, quench and vibrations of the glass with PET-MAD, 6 runs (105 atoms): 1,312 to 3,438 s each on 4 vCPUs (AMD EPYC, Intel Xeon).", "r²SCAN relaxation of the glass in our DFT code, 6 runs (105 atoms): 125 to 722 s each on 16 vCPUs (AMD EPYC, Intel Xeon).", "levels of the glass in our DFT code, once with HSE06 and twice with dielectric-dependent PBE0, 6 runs (105 atoms): 249 to 643 s each on 16 vCPUs (AMD EPYC, Intel Xeon).", "melt and quench of the film with PET-MAD, 16 runs (132 atoms): 806 to 3,617 s each on 4 vCPUs (AMD EPYC, Intel Xeon).", "relaxation of the sheet on the film with PET-MAD and D3, 16 runs (168 atoms): 382 to 946 s each on 4 vCPUs (AMD EPYC, Intel Xeon).", "r²SCAN+rVV10 relaxation of the stack in our DFT code, 16 runs (168 atoms): 64 to 128 s each on 16 vCPUs (AMD EPYC, Intel Xeon)."]}